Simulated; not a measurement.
{"formula": "K2Pb2O3", "space_group": "I2_13", "property": "piezoelectric response", "method": {"name": "r²SCAN, from the Berry phases and stresses of strained cells, the Born charges and the vibrations at Γ, at 0 K", "program": "dft", "known_error": "In our tests of r²SCAN on three crystals like wurtzite, d₃₃ was 2 to 20% from the measured one, and a soft crystal's coefficients, or those whose electrons' and atoms' parts largely cancel, can be much further off."}, "notes": ["The coefficients are the independent ones of one domain, in Voigt's notation, with x along a and y in the plane of a and b. e is for a held strain, and d for a free crystal. Both change sign in the inverted crystal.", "The values leave out spin–orbit coupling.", "The remaining notes are on the crystal's structure and ground state.", "The gap in r²SCAN is typically 20 to 30% too narrow, by our tests.", "With spin–orbit coupling a gap in r²SCAN is usually too narrow, so it needn't be nearer the real one than the gap without."], "caution": "Some of these results are doubtful; see the notes after them.", "structure": {"cell": {"a": 8.45}, "sites": [["K", "8a", 0.0239, 0.0239, 0.0239], ["Pb", "8a", 0.2567, 0.2567, 0.2567], ["O", "12b", 0.2858, 0, 0.25]], "relaxed_in": "r²SCAN", "starting_structure": "a measured one from the Crystallography Open Database"}, "values": {"largest_longitudinal_e_C_per_m2": 0.02, "largest_longitudinal_d_pC_per_N": 0.6, "largest_shear_d_pC_per_N": 1.1, "size_of_hydrostatic_d_pC_per_N": 0.0, "largest_longitudinal_g_mV_m_per_N": 7.3, "largest_thickness_coupling_k2_percent": 0.0, "largest_shear_thickness_coupling_k2_percent": 0.0, "largest_clamped_film_e31f_C_per_m2": 0.02, "largest_harvesting_figure_GPa": 0.0, "e_C_per_m2": {"e14": 0.02}, "d_pC_per_N": {"d14": 1.1}, "elastic_constants_GPa": {"C11": 43.2, "C12": 15.2, "C44": 16.2}}, "ground_state": {"method": "r²SCAN", "program": "dft", "energy_above_hull_meV_per_atom": 0, "magnetic_order": "none"}, "notes_on_the_results": {"notes": ["The longitudinal e is largest in size along [111], at +0.02 C/m². Of that, +0.01 comes from the electrons with the atoms held, and +0.01 from the atoms' shifts.", "A plate's most nearly longitudinal thickness vibration has a coupling k² of under 0.1%, however the plate is cut. A shear thickness vibration's k² is under 0.1% in any cut.", "In a film that its substrate holds in the plane, the transverse coefficient e₃₁,f, which is the charge on its faces for a stretch in the plane, is up to 0.02 C/m² in size, with the film's normal along (x, y, z) = (0.40, 0.40, 0.83). The harvesting figure e₃₁,f²/ε is under 0.1 GPa.", "In size, the largest longitudinal d is 0.6 pC/N, along [111]. The largest voltage coefficient g of a plate with electrodes on its faces, which is d over the free crystal's permittivity, both along its normal, is 7.3 mV m/N, along [111]. The largest shear coefficient of any cut is 1.1 pC/N in size, with the field along [001], and the shear in the plane normal to the field. The crystal isn't polar, so an equal pressure on all sides gives no polarisation.", "No total e here reaches 0.1 C/m², and two programs' values can differ by 0.02 C/m², so e and the figures that follow from it are rough.", "The remaining notes are on the crystal's structure and ground state.", "Learned potentials relaxed some other structures of this formula and put them higher, and DFT didn't calculate them, so one may still be lower."]}, "run_times": {"this_property": ["r²SCAN DFPT Γ-point phonons, permittivity and Born charges with their ground state (14 atoms, 4×4×4 k-mesh, further k-points of its own for the field's response): 52 s on 16 vCPUs (AMD EPYC).", "r²SCAN single point with Berry-phase polarisation, 3 runs (14 atoms, 4×4×4 k-mesh): 12 to 21 s each on 4 vCPUs (AMD EPYC), summing to 53 s.", "Together these used 17 vCPU-minutes."]}}